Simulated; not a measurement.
{"formula": "Zn3Ta2O8", "space_group": "C2/c", "property": "a calculation that gave no result", "of": {"calculation": "the vibrations' shifts with pressure"}, "method": {"name": "the vibrations' shifts with pressure, for the crystal as relaxed in r²SCAN", "program": "dft"}, "notes": ["The remaining notes are on the crystal's structure and ground state.", "In a wide-gap oxide of Ti, V, Nb, Ta, Mo or W, the gap in r²SCAN is typically 0 to 15% below the measured edge of absorption, by our tests."], "structure": {"cell": {"a": 8.866, "b": 8.41, "c": 9.504, "beta": 116.1}, "sites": [["Zn", "4e", 0, 0.2378, 0.25], ["Zn", "8f", 0.1579, 0.4778, 0.9954], ["Ta", "8f", 0.0813, 0.1424, 0.6272], ["O", "8f", 0.04, 0.1014, 0.1045], ["O", "8f", 0.0548, 0.3639, 0.5905], ["O", "8f", 0.15, 0.1345, 0.8552], ["O", "8f", 0.1968, 0.3767, 0.3547]], "relaxed_in": "r²SCAN", "starting_structure": "a calculated one from the Materials Project"}, "ground_state": {"method": "r²SCAN", "program": "dft", "energy_above_hull_meV_per_atom": 0, "magnetic_order": "none"}, "notes_on_the_results": {"notes": ["It stopped with an error."]}, "run_times": {"this_calculation": ["r²SCAN relaxation in a fixed cell, 9 runs (26 atoms, 144 k-points): from 20 s (2 steps) to 41 s (5 steps) on 16 vCPUs (AMD EPYC), summing to 4.5 min.", "r²SCAN DFPT Γ-point phonons with their ground state, 2 runs (26 atoms, 32 k-points): 53 to 67 s each on 16 vCPUs (AMD EPYC).", "The DFT code, check of an input that wasn't run, unfinished: 1 s on 16 vCPUs (AMD EPYC).", "Together these used 1.8 vCPU-hours."]}}